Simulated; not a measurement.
{"formula": "Ni9Ga2Ge", "space_group": "P4/mmm", "property": "Bader charges", "method": {"name": "r²SCAN, with Bader's analysis of the density", "program": "our DFT code", "known_error": "In our tests on over 100 crystals, our DFT code's and VASP's mean charges of an element differed by 0.01 e in the median, and by about 0.3 e at most, in perchlorates, where our DFT code's match a calculation with all the electrons."}, "notes": ["Sites are numbered by element in the order of the structure's list, and are given only where an element's atoms differ by 0.05 e or more.", "A Bader charge is not an oxidation state: in a salt it's usually smaller, and in an alloy it also counts how the atoms share the space.", "Our own script averages the atoms' charges, and gives any maximum of the density on a bond between two like atoms of a non-metal or metalloid to those atoms.", "Electrons between the atoms, as in an electride, count as an atom's unless the density has a maximum there."], "caution": "The crystal's structure or ground state is in some doubt; see the notes after the results.", "values": {"mean_charges_e": {"Ni": -0.13, "Ga": 0.46, "Ge": 0.22}, "charges_of_unlike_sites_e": {"Ni1": -0.08, "Ni2": -0.15, "Ni3": -0.15, "Ni4": -0.11}, "mean_basin_volumes_Å3": {"Ni": 11.0, "Ga": 10.9, "Ge": 12.3}}, "structure": {"cell": {"a": 3.536, "c": 10.618}, "sites": [["Ni", "1a", 0, 0, 0], ["Ni", "2e", 0, 0.5, 0.5], ["Ni", "2g", 0, 0, 0.3325], ["Ni", "4i", 0, 0.5, 0.1658], ["Ga", "2h", 0.5, 0.5, 0.3339], ["Ge", "1c", 0.5, 0.5, 0]], "relaxed_in": "r²SCAN", "starting_structure": "a calculated one from the Alexandria database"}, "ground_state": {"method": "r²SCAN", "program": "our DFT code", "energy_above_hull_meV_per_atom": 0, "magnetic_order": "ferromagnetic"}, "notes_on_the_results": {"notes": ["The remaining notes are on the crystal's structure and ground state.", "DFT often gives a metal weak moments that the real one lacks, so this one's may not be real."]}, "run_times": {"this_property": ["Our DFT code, r²SCAN single point with Bader charges (12 atoms, 726 k-points, spin-polarised): 42 s on 16 vCPUs (AMD EPYC)."]}}